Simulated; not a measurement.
{"material": "amorphous SiO₂/largely crystalline HfO₂ with an oxide layer of 75% Lu and 25% Ho", "family": "dipole layers between amorphous silica and largely crystalline hafnia", "design": {"dopant": "Ho", "codopant": "Lu", "share": 75}, "added_cations_1e14_per_cm2": {"Ho": 1.81, "Lu": 5.44}, "method": "Learned potentials made this structure. NEP89 quenched the two films, and PET-MAD relaxed them, and then, with every mass set to 25 u, melted the middle of the stack at 5000 K, held it at 3200 K for 4.5 ps, cooled it to 1400 K in 9 ps and then to 100 K, and relaxed it. r²SCAN in our DFT code at 500 eV (PAW, Γ point, dipole correction) then relaxed it for up to 12 steps, towards 0.12 eV/Å. Atoms tagged 0 stayed where the potentials put them, and those tagged 2 moved as one body. The undoped stacks' and crystalline oxides' values were calculated beforehand in our DFT code, with the same PAW files. A threshold shift is the vacuum step of a blank, which is the same stack with a layer of HfO₂, less this stack's. The learned potential is poor for open 4f shells, so it melted Y in place of Ho, and only the DFT relaxation tells the two apart. There Ho is trivalent, with its 4f electrons held in the core, so their levels are left out of the gap.", "check_against_measurements": "This method missed its check: for six elements, differences between mean shifts were 0.32 V off, where 0.25 was allowed and predicting no change gives 0.44. That supports a large change's direction, and not its size. The other quantities are unchecked. No measured shift was compared for Ho. No measured shift was compared for Lu.", "limits": "There is no silicon channel, gate metal or fixed charge, and the layer was put at the interface by hand. The potentials have no explicit long-range electrostatics. PET-MAD's energies favour large dipoles more than r²SCAN's do, so it probably exaggerates differences between layers. The slab's free faces can set its gap. The melt's height is fixed by an assumed volume for each oxide, which the added thickness mostly repeats.", "note": "This is one small glass. Its step scatters from glass to glass by 0.6 to 1.2 V, depending on the layer, so only the mean of many is a prediction. A state's shares are as our DFT code divides it among the atoms, and another division would give other shares.", "caution": "Some of these results are doubtful; see the notes after them.", "zero_of_the_shifts": "The blank only adds HfO₂ to HfO₂, which should shift nothing, yet its vacuum step lies 0.26 ± 0.05 V from that of the stack with no layer, for an unknown cause. So the zero of these shifts is unsure by about that much, and those from the blank were mostly more negative than the measured ones. This layer's mean shift is negative from the blank and positive from the stack with no layer, so the calculation doesn't show which way it moves a threshold.", "threshold_shift_of_all_cells_V": {"mean": -0.136, "standard_error": 0.077, "cells": 128, "mean_from_the_stack_with_no_layer": 0.129}, "r2SCAN": {"vacuum_step_hafnia_less_silica_eV": -1.386, "slab_gap_eV": 3.902, "highest_filled_state_shares": {"O": 0.91, "Si": 0.01, "Hf": 0.03, "Lu": 0.06, "Ho": 0.0}, "lowest_empty_state_shares": {"O": 0.38, "Si": 0.0, "Hf": 0.62, "Lu": 0.0, "Ho": 0.0}, "threshold_shift_V": -0.032, "largest_force_left_eV_per_angstrom": 0.079, "dopants": {"Ho": {"effective_coordination_number": 4.54, "oxygen_bond_angstrom": 2.214, "share_of_its_oxygens_on_Si": 0.55, "share_of_its_oxygens_on_Hf": 0.45}, "Lu": {"effective_coordination_number": 5.14, "oxygen_bond_angstrom": 2.19, "share_of_its_oxygens_on_Si": 0.38, "share_of_its_oxygens_on_Hf": 0.65}}, "Si_O_Si_bridges": 43, "oxygens_on_one_Si": 10, "O_O_bonds": 0}, "structure_from_the_learned_potentials": {"cell_angstrom": [10.5, 10.5, 29.0], "elements": "O O O O O O Si O O O O O Si Si O O Si O O Si O O Si Si O O O Si O Si Si O O O O O Si O O O Si O O Si Si Si O Si Si Si Si Si O O Si Si O O O O O Si O O Si O O O O O O O Hf O Hf Hf O Hf Hf Hf O Hf O O O O O O O Hf Hf O Hf Hf O O O O Hf O O O Hf O O O O Hf O O O O O Hf O O O Hf Hf Hf O Hf O O O Hf Hf O O O O O O O O O O Hf Hf O O O Hf O Lu O O O O O Lu Ho O O O Lu O Lu O Lu Ho O Lu O", "tags": "11011101000011110100001111110101011001101010001011111001111110011000000121112121222212212121211121221121211211122111211112222122112212222121112211111111111111111111", "positions_angstrom": [[8.084, 1.32, 11.687], [0.93, 0.919, 12.28], [5.738, 10.232, 6.278], [1.312, 0.116, 14.761], [3.492, 6.033, 13.961], [4.323, 1.498, 10.894], [6.43, 6.566, 7.506], [10.373, 6.898, 11.926], [1.25, 0.537, 7.391], [0.655, 1.933, 5.271], [3.642, 8.702, 6.716], [6.142, 5.999, 9.028], [6.151, 1.461, 14.636], [5.159, 6.934, 9.997], [10.075, 1.279, 9.059], [1.97, 9.054, 12.782], [0.728, 7.141, 7.907], [2.275, 1.984, 9.381], [9.621, 7.134, 5.361], [8.644, 1.46, 8.245], [10.139, 5.967, 7.665], [3.02, 0.403, 5.598], [4.772, 6.454, 13.021], [8.055, 0.08, 12.697], [3.404, 9.062, 15.125], [7.864, 9.134, 12.038], [8.786, 7.835, 9.98], [0.212, 0.833, 13.817], [0.461, 9.756, 5.165], [2.627, 9.904, 14.041], [0.999, 1.764, 8.428], [4.564, 6.309, 11.377], [2.16, 6.698, 7.255], [0.884, 7.292, 9.498], [2.901, 3.066, 12.651], [4.944, 6.432, 6.792], [1.363, 0.512, 5.775], [7.858, 2.426, 9.3], [6.794, 0.231, 13.727], [7.773, 0.113, 8.019], [3.428, 0.843, 9.646], [8.379, 9.39, 5.849], [7.219, 1.845, 18.068], [7.14, 9.61, 6.906], [4.124, 10.233, 6.656], [3.674, 7.267, 7.427], [5.104, 2.315, 13.61], [10.28, 2.947, 6.256], [10.306, 7.773, 10.605], [7.534, 7.952, 11.001], [1.455, 9.989, 11.544], [8.276, 2.735, 10.855], [9.732, 3.334, 11.13], [0.056, 8.493, 7.312], [9.87, 8.713, 5.859], [3.954, 1.842, 12.486], [9.383, 10.449, 13.63], [0.15, 9.342, 10.905], [5.444, 7.819, 13.448], [10.377, 2.356, 14.202], [5.458, 0.581, 15.805], [9.252, 5.818, 6.308], [8.962, 2.128, 6.794], [6.083, 8.232, 10.356], [7.247, 5.061, 12.406], [9.746, 4.379, 5.665], [3.961, 7.389, 9.022], [6.796, 8.162, 7.569], [7.65, 5.815, 6.714], [4.055, 0.388, 8.149], [0.745, 3.134, 7.571], [2.598, 10.153, 10.397], [5.236, 6.659, 22.304], [8.247, 9.847, 16.582], [7.186, 8.168, 19.641], [0.526, 3.847, 15.86], [5.235, 2.775, 23.778], [8.885, 5.505, 18.342], [3.485, 4.071, 23.408], [8.633, 0.294, 18.336], [1.736, 2.776, 23.78], [6.987, 9.322, 23.405], [10.486, 0.292, 22.019], [6.985, 2.822, 21.823], [8.787, 6.817, 20.193], [5.238, 8.027, 23.775], [5.235, 10.468, 23.83], [8.683, 1.635, 20.19], [3.484, 2.82, 21.823], [1.773, 5.492, 18.524], [3.486, 9.322, 23.405], [0.046, 6.797, 18.158], [6.983, 4.071, 23.408], [10.487, 2.85, 19.665], [1.754, 6.835, 20.155], [6.606, 9.85, 18.823], [3.486, 0.294, 22.016], [8.862, 4.12, 19.822], [8.734, 6.658, 22.306], [10.489, 8.072, 21.819], [1.671, 9.349, 19.898], [3.745, 9.742, 18.443], [10.486, 9.319, 23.407], [3.314, 1.847, 18.08], [3.487, 5.544, 22.018], [2.092, 2.77, 15.622], [3.742, 4.679, 18.825], [1.735, 6.658, 22.303], [10.472, 9.41, 17.904], [9.022, 5.053, 16.339], [8.854, 9.409, 19.873], [8.736, 8.026, 23.776], [8.735, 10.468, 23.835], [7.14, 2.989, 19.66], [5.024, 4.52, 16.247], [0.501, 7.626, 15.397], [10.486, 2.819, 21.826], [9.387, 8.182, 16.551], [0.015, 8.232, 19.685], [3.328, 2.915, 19.717], [7.948, 7.344, 17.876], [5.237, 1.408, 22.305], [3.487, 8.071, 21.821], [1.735, 5.217, 23.831], [5.235, 5.218, 23.832], [5.105, 5.819, 17.804], [1.735, 1.408, 22.307], [8.737, 2.777, 23.78], [8.367, 4.92, 13.544], [0.664, 4.859, 14.112], [8.732, 5.217, 23.834], [6.984, 5.544, 22.018], [1.622, 4.09, 19.998], [6.989, 8.072, 21.82], [1.735, 8.026, 23.774], [6.988, 0.296, 22.017], [1.736, 10.467, 23.833], [3.368, 8.217, 19.602], [10.484, 4.072, 23.409], [5.257, 2.086, 20.033], [5.286, 7.2, 19.816], [8.227, 7.62, 14.977], [8.738, 1.409, 22.308], [10.483, 5.544, 22.02], [2.602, 7.18, 15.682], [1.995, 5.213, 16.444], [10.334, 1.512, 18.141], [5.846, 5.165, 13.322], [1.695, 1.581, 20.16], [7.438, 6.497, 11.712], [0.737, 3.43, 12.532], [6.252, 8.759, 15.21], [7.183, 2.563, 15.104], [3.522, 0.466, 13.212], [0.178, 4.169, 17.991], [5.206, 0.753, 17.941], [3.131, 7.046, 17.922], [9.822, 6.559, 13.874], [5.411, 7.214, 16.47], [1.746, 0.326, 18.331], [7.12, 4.634, 15.398], [6.814, 4.798, 18.437], [3.56, 3.954, 14.796], [7.156, 3.807, 11.407]]}, "structure_after_r2SCAN": {"cell_angstrom": [10.5, 10.5, 29.0], "elements": "O O O O O O Si O O O O O Si Si O O Si O O Si O O Si Si O O O Si O Si Si O O O O O Si O O O Si O O Si Si Si O Si Si Si Si Si O O Si Si O O O O O Si O O Si O O O O O O O Hf O Hf Hf O Hf Hf Hf O Hf O O O O O O O Hf Hf O Hf Hf O O O O Hf O O O Hf O O O O Hf O O O O O Hf O O O Hf Hf Hf O Hf O O O Hf Hf O O O O O O O O O O Hf Hf O O O Hf O Lu O O O O O Lu Ho O O O Lu O Lu O Lu Ho O Lu O", "tags": "11011101000011110100001111110101011001101010001011111001111110011000000121112121222212212121211121221121211211122111211112222122112212222121112211111111111111111111", "positions_angstrom": [[8.238, 1.245, 11.54], [1.039, 0.879, 12.202], [5.738, 10.232, 6.278], [1.388, 0.045, 14.682], [3.657, 5.988, 13.86], [4.416, 1.421, 10.821], [6.43, 6.566, 7.506], [10.421, 6.837, 11.813], [1.25, 0.537, 7.391], [0.655, 1.933, 5.271], [3.642, 8.702, 6.716], [6.142, 5.999, 9.028], [6.339, 1.343, 14.469], [5.18, 6.951, 9.976], [10.076, 1.262, 9.046], [2.074, 9.004, 12.708], [0.728, 7.141, 7.907], [2.265, 1.955, 9.408], [9.621, 7.134, 5.361], [8.644, 1.46, 8.245], [10.139, 5.967, 7.665], [3.02, 0.403, 5.598], [4.937, 6.424, 12.956], [8.199, 0.003, 12.539], [3.474, 9.031, 15.089], [8.021, 9.047, 11.918], [8.85, 7.791, 9.853], [0.308, 0.776, 13.731], [0.461, 9.756, 5.165], [2.719, 9.852, 13.976], [0.999, 1.764, 8.428], [4.624, 6.293, 11.341], [2.16, 6.698, 7.255], [0.959, 7.296, 9.474], [3.08, 3.016, 12.544], [4.944, 6.432, 6.792], [1.363, 0.512, 5.775], [7.866, 2.458, 9.243], [6.909, 0.128, 13.516], [7.773, 0.113, 8.019], [3.449, 0.82, 9.625], [8.379, 9.39, 5.849], [7.581, 1.7, 17.813], [7.14, 9.61, 6.906], [4.124, 10.233, 6.656], [3.674, 7.267, 7.427], [5.268, 2.216, 13.504], [10.28, 2.947, 6.256], [10.342, 7.762, 10.54], [7.609, 7.889, 10.893], [1.524, 9.927, 11.483], [8.358, 2.702, 10.783], [9.814, 3.315, 11.014], [0.056, 8.493, 7.312], [9.87, 8.713, 5.859], [4.091, 1.765, 12.414], [9.493, 10.391, 13.514], [0.186, 9.32, 10.875], [5.605, 7.789, 13.372], [10.491, 2.301, 14.095], [5.712, 0.431, 15.643], [9.252, 5.818, 6.308], [8.962, 2.128, 6.794], [6.138, 8.227, 10.318], [7.355, 5.003, 12.29], [9.746, 4.379, 5.665], [3.961, 7.389, 9.022], [6.796, 8.162, 7.569], [7.65, 5.815, 6.714], [4.055, 0.388, 8.149], [0.745, 3.134, 7.571], [2.642, 10.098, 10.328], [5.598, 6.461, 22.03], [8.53, 9.727, 16.35], [7.536, 8.006, 19.392], [0.752, 3.685, 15.657], [5.598, 2.577, 23.503], [9.223, 5.341, 18.112], [3.848, 3.873, 23.133], [8.988, 0.136, 18.11], [2.098, 2.577, 23.506], [7.35, 9.124, 23.131], [10.848, 0.094, 21.745], [7.348, 2.623, 21.549], [9.143, 6.631, 19.93], [5.601, 7.829, 23.501], [5.598, 10.269, 23.555], [9.039, 1.456, 19.92], [3.846, 2.622, 21.548], [2.108, 5.309, 18.286], [3.848, 9.123, 23.131], [0.394, 6.628, 17.906], [7.346, 3.873, 23.133], [10.829, 2.67, 19.403], [2.102, 6.654, 19.901], [6.969, 9.694, 18.609], [3.848, 0.095, 21.741], [9.205, 3.945, 19.583], [9.096, 6.459, 22.031], [10.852, 7.874, 21.545], [2.016, 9.166, 19.605], [4.129, 9.576, 18.246], [10.849, 9.121, 23.132], [3.663, 1.69, 17.811], [3.85, 5.346, 21.744], [2.305, 2.6, 15.427], [4.073, 4.52, 18.597], [2.098, 6.459, 22.029], [10.774, 9.258, 17.656], [9.307, 4.92, 16.089], [9.206, 9.23, 19.643], [9.099, 7.828, 23.502], [9.098, 10.27, 23.56], [7.488, 2.834, 19.395], [5.293, 4.401, 16.049], [0.729, 7.484, 15.176], [10.849, 2.621, 21.551], [9.65, 8.061, 16.318], [0.362, 8.055, 19.423], [3.673, 2.744, 19.449], [8.285, 7.19, 17.649], [5.6, 1.21, 22.03], [3.85, 7.872, 21.546], [2.098, 5.019, 23.556], [5.598, 5.019, 23.558], [5.432, 5.691, 17.592], [2.098, 1.209, 22.033], [9.1, 2.578, 23.506], [8.509, 4.818, 13.384], [0.921, 4.713, 13.913], [9.095, 5.019, 23.559], [7.347, 5.345, 21.743], [1.957, 3.901, 19.74], [7.352, 7.874, 21.546], [2.098, 7.828, 23.5], [7.351, 0.097, 21.743], [2.099, 10.268, 23.558], [3.717, 8.043, 19.362], [10.847, 3.873, 23.135], [5.609, 1.908, 19.763], [5.637, 7.007, 19.577], [8.464, 7.513, 14.774], [9.1, 1.21, 22.034], [10.846, 5.345, 21.745], [2.789, 7.081, 15.519], [2.292, 5.047, 16.208], [10.681, 1.359, 17.862], [5.993, 5.127, 13.242], [2.052, 1.394, 19.881], [7.514, 6.419, 11.562], [0.911, 3.306, 12.336], [6.575, 8.658, 15.065], [7.42, 2.414, 14.894], [3.616, 0.415, 13.153], [0.476, 4.019, 17.765], [5.562, 0.602, 17.763], [3.467, 6.883, 17.686], [10.019, 6.363, 13.742], [5.797, 7.099, 16.305], [2.102, 0.149, 18.032], [7.362, 4.455, 15.244], [7.155, 4.633, 18.181], [3.732, 3.896, 14.664], [7.208, 3.719, 11.348]]}, "notes_on_the_results": {"known_limit": "Where our DFT code holds a lanthanide's 4f shell in the core, it uses pslibrary's PAW files with an added f projector. That projector was set by agreement with VASP, so a repeat in VASP isn't wholly independent. "}, "run_times": ["melt and quench of 2 cells with the learned potential PET-MAD, 64 runs (164 atoms): 2,231 to 6,120 s each on 4 vCPUs (AMD EPYC, Intel Xeon).", "r²SCAN relaxation in our DFT code, 128 runs (164 atoms): 119 to 1,340 s each on 16 vCPUs (AMD EPYC, Intel Xeon).", "HSE06 single point in our DFT code, 4 runs (164 atoms): 562 to 1,025 s each on 16 vCPUs (AMD EPYC, Intel Xeon)."]}